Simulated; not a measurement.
{"formula": "Cs5AsSe4Cl2", "space_group": "Amm2", "property": "effective masses", "method": {"name": "r²SCAN+rVV10 without spin–orbit coupling or phonons, as the bare bands' conductivity masses, averaged over each edge's carriers at 300 K", "program": "The DFT code and BoltzTraP2 26.3.1", "known_error": "We have no test on bands as narrow as its holes', whose masses depend strongly on the functional, and whose real carriers often hop as small polarons, while in our tests the electrons' masses of 12 semiconductors were 8% off HSE06's."}, "notes": ["A carrier's mass is the harmonic mean over directions.", "The distance to the next band is the least at one k-point, among the states within 0.1 eV of the edge.", "Values are capped at 50 mₑ. A heavier mass is only rough, and the interpolation's noise can make it far too light.", "Coordinates of k are in the reciprocal axes of the conventional cell.", "The remaining notes are on the crystal's structure and ground state.", "The gap in r²SCAN+rVV10 is typically 20 to 30% too narrow, by our tests."], "structure": {"cell": {"a": 10.573, "b": 11.258, "c": 8.307}, "sites": [["Cs", "2a", 0, 0, 0], ["Cs", "8f", 0.2534, 0.1864, 0.4963], ["As", "2b", 0.5, 0, 0.0292], ["Se", "4c", 0.3198, 0, 0.8672], ["Se", "4e", 0.5, 0.1656, 0.1941], ["Cl", "4d", 0, 0.247, 0.2472]], "relaxed_in": "r²SCAN+rVV10", "starting_structure": "a calculated one from the Alexandria database"}, "values": {"electron_mass_mₑ": 1.5, "electron_masses_by_direction_mₑ": {"along b": 0.87, "along c": 1.2, "along a": "over 50"}, "electron_density_of_states_mass_mₑ": 2.4, "effective_density_of_conduction_states_at_300_K_per_cm3": 9.6e+19, "conduction_bottom_at": "zone-boundary point k = (0, 1, 0)", "distance_to_the_next_conduction_band_eV": 1.81, "hole_mass_mₑ": 3.7, "hole_masses_by_direction_mₑ": {"along b": 2.0, "along c": 3.4, "along a": 45}, "hole_density_of_states_mass_mₑ": 4.2, "effective_density_of_valence_states_at_300_K_per_cm3": 2.1e+20, "valence_top_at": "zone-boundary point k = (0, 1, 0)", "distance_to_the_next_valence_band_eV": 0.03}, "ground_state": {"method": "r²SCAN+rVV10", "program": "dft", "energy_above_hull_meV_per_atom": 81, "magnetic_order": "none"}, "notes_on_the_results": {"notes": ["Electrons, whose edge lies at the zone-boundary point k = (0, 1, 0): 0.87 mₑ along b, 1.16 along c and 7400 along a, with a harmonic mean of 1.49. Their density-of-states mass, with all bands and valleys, is 2.44 mₑ. At the edge's own wavevector, the next band lies 2.21 eV higher. Among the states within 0.1 eV of the edge, that vertical distance falls to about 1.81 eV."]}, "run_times": {"this_property": ["r²SCAN+rVV10 single point with band energies, 5 runs (12 atoms, 24 k-points): from 14 s (bands at 26 k-points) to 1.7 min (bands at 320 k-points) on 16 vCPUs (Intel Xeon), summing to 4.6 min.", "r²SCAN+rVV10 single point with band energies (12 atoms, 24 k-points, bands at 1 k-point): 20 s on 4 vCPUs (Intel Xeon).", "BoltzTraP2, band interpolation and Boltzmann transport (12 atoms, 5 bands, 376 irreducible k-points): 4 s on 4 vCPUs (AMD EPYC).", "Together these used 75 vCPU-minutes."]}}